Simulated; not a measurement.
{"series": "XPS lines: N in place of O, in a stack of monoclinic HfO₂(010) between TiN(001) electrodes, by its depth", "what_changes": "its depth. The atom with the hole differs too, as each member says", "about": "These values are gathered from the members' own records, and the series may have further members that aren't given here. A pair of members is compared in the methods that have both. The methods disagree on it if two put it in opposite orders, each by more than any stated margin, and it's otherwise too close to tell if one is within that margin. Signs are counted likewise. A percentage is null where the mean size is within the margin. Agreement between methods doesn't show that they're right.", "quantities": [{"quantity": "the added atom's N 1s binding energy from the Fermi level, in eV", "methods_and_checks": ["XPS binding energies by ΔSCF in VASP 6.6.1, with plane waves to 420 eV and PAW potentials, in the meta-GGA r²SCAN, the meta-GGA LAK and the GGA PBEsol, each self-consistent. A binding energy is the total energy with one core electron taken from one atom, less the ground state's, with the atoms held. The valence electrons relax about the hole. The hole is spherical and has no spin, and the other core electrons are frozen, so there are no multiplets, spin–orbit splittings, satellites or widths. The structures were relaxed beforehand in our DFT code's r²SCAN. The runs have the one k-point (¼, ¼, 0), 0.2 eV of Gaussian smearing and no spin. The electron goes to the Fermi level, so the cell stays neutral. The hole's periodic images are removed by this study's own model of a Gaussian charge between grounded plates, with the oxide's calculated optical permittivity. The metal's electrons screen the hole, partly on its own atom, whose gain is counted in the bands within about 1 eV of the Fermi level. Holes are made only in the metal and within about 5.5 Å of it, since in so small a cell a further one and its images can pull the oxide's conduction band down to the Fermi level. The defect has the lowest form that a search found near its site, from starts that were built by rule or proposed by learned potentials. It's named as it was built, and its bonds show what it became. Only a few of the added and near atoms have a hole. Most near ones were picked for a bond to an added atom or for the largest change of their potential in our DFT code, so they aren't typical. The Fermi level sets its charge. Its own images are removed by that model too, with the static permittivity and a charge that is fitted to the far atoms' levels. Each binding energy is calculated as a difference from the same line in a gas, and put on an absolute scale by the measured N 1s at 405.56 eV in NH₃ (as given in Huang, J. Chem. Theory Comput., 20, 7990, 2024). A shift uses no measured value. Against measurements, this study's HSE06 values (r²SCAN's at metals) were off on average by 0.32 eV (28.4%) in 55 shifts of atoms at interfaces or defects (with the right sign in 50 of the 51 of 0.3 eV or more), 0.33 eV (12.1%) in 16 shifts between layers (with the right sign in 16 of the 16 of 0.3 eV or more) and 0.42 eV (42% of a typical shift of 1 eV) in 38 lines counted from another element's or from a metal's Fermi level. Our marks are 25% with nine right signs in ten for each of the first two groups, and 0.5 eV for the third. By those, the first misses. Without GeO₂'s values, whose miss led us to change Ge's PAW file, the first group was 0.29 eV (26.6%) off, and the first misses. 49 more measured values have no calculated one. A measured peak's assignment to a bonding is itself often inferred, and some were measured on another shell, as Ga's and Ge's 3d. As a test of the frozen core, HSE06's shifts between gas molecules were set against all-electron ΔSCF in PySCF: N 1s was, on average over 5 shifts, 0.07 eV (2%) off. Each value is one atom's, in one small model, and atoms of one bonding differ by a few tenths of an eV in a glass. The core is frozen but for the hole."], "members": [{"member": "N in place of O (built at O126), 2.1 Å into the monoclinic HfO₂(010) from the electrode's outer plane at interface 1: N289, added, with bonds to two Hf and one Ti", "note": "With the defect, Hf134 lies 1.4 Å from its own site in the clean stack; 23 bonds beyond the defect's own atoms have formed or broken, so the changes include a rearrangement of the stack.", "r²SCAN": 395.82, "LAK": 395.76, "PBEsol": 396.01}, {"member": "N in place of O (built at O148), 4.3 Å into the monoclinic HfO₂(010) from the electrode's outer plane at interface 1: N289, added, with bonds to four Hf", "note": "With the defect, 13 bonds beyond the defect's own atoms have formed or broken, so the changes include a rearrangement of the stack.", "r²SCAN": 396.63, "LAK": 396.59, "PBEsol": 396.76}], "agreement": {"margin": 0.1, "all methods": {"on_each_member's_sign": {"agree": 2, "disagree": 0}, "on_each_pair's_order": {"agree": 1, "disagree": 0}}, "LAK against r²SCAN": {"on_each_member's_sign": {"agree": 2, "disagree": 0}, "on_each_pair's_order": {"agree": 1, "disagree": 0}, "mean_difference": -0.05, "mean_absolute_difference_as_percent_of_the_mean_size": 0.0, "mean_absolute_difference_in_changes_between_members_as_percent_of_their_mean_size": 2.5}, "PBEsol against r²SCAN": {"on_each_member's_sign": {"agree": 2, "disagree": 0}, "on_each_pair's_order": {"agree": 1, "disagree": 0}, "mean_difference": 0.16, "mean_absolute_difference_as_percent_of_the_mean_size": 0.0, "mean_absolute_difference_in_changes_between_members_as_percent_of_their_mean_size": 7.4}}}, {"quantity": "the change that the defect makes in an atom's O 1s binding energy, in eV", "methods_and_checks": ["XPS binding energies by ΔSCF in VASP 6.6.1, with plane waves to 420 eV and PAW potentials, in the meta-GGA r²SCAN, the meta-GGA LAK and the GGA PBEsol, each self-consistent. A binding energy is the total energy with one core electron taken from one atom, less the ground state's, with the atoms held. The valence electrons relax about the hole. The hole is spherical and has no spin, and the other core electrons are frozen, so there are no multiplets, spin–orbit splittings, satellites or widths. The structures were relaxed beforehand in our DFT code's r²SCAN. The runs have the one k-point (¼, ¼, 0), 0.2 eV of Gaussian smearing and no spin. The electron goes to the Fermi level, so the cell stays neutral. The hole's periodic images are removed by this study's own model of a Gaussian charge between grounded plates, with the oxide's calculated optical permittivity. The metal's electrons screen the hole, partly on its own atom, whose gain is counted in the bands within about 1 eV of the Fermi level. Holes are made only in the metal and within about 5.5 Å of it, since in so small a cell a further one and its images can pull the oxide's conduction band down to the Fermi level. The defect has the lowest form that a search found near its site, from starts that were built by rule or proposed by learned potentials. It's named as it was built, and its bonds show what it became. Only a few of the added and near atoms have a hole. Most near ones were picked for a bond to an added atom or for the largest change of their potential in our DFT code, so they aren't typical. The Fermi level sets its charge. Its own images are removed by that model too, with the static permittivity and a charge that is fitted to the far atoms' levels. Each binding energy is calculated as a difference from the same line in a gas, and put on an absolute scale by the measured O 1s at 539.9 eV in H₂O (as given in Huang, J. Chem. Theory Comput., 20, 7990, 2024). A shift uses no measured value. Against measurements, this study's HSE06 values (r²SCAN's at metals) were off on average by 0.32 eV (28.4%) in 55 shifts of atoms at interfaces or defects (with the right sign in 50 of the 51 of 0.3 eV or more), 0.33 eV (12.1%) in 16 shifts between layers (with the right sign in 16 of the 16 of 0.3 eV or more) and 0.42 eV (42% of a typical shift of 1 eV) in 38 lines counted from another element's or from a metal's Fermi level. Our marks are 25% with nine right signs in ten for each of the first two groups, and 0.5 eV for the third. By those, the first misses. Without GeO₂'s values, whose miss led us to change Ge's PAW file, the first group was 0.29 eV (26.6%) off, and the first misses. 49 more measured values have no calculated one. A measured peak's assignment to a bonding is itself often inferred, and some were measured on another shell, as Ga's and Ge's 3d. Of the shifts in the first two groups, O's 12 were 0.50 eV (32.1%) off. As a test of the frozen core, HSE06's shifts between gas molecules were set against all-electron ΔSCF in PySCF: O 1s was, on average over 15 shifts, 0.02 eV (1%) off. Each value is one atom's, in one small model, and atoms of one bonding differ by a few tenths of an eV in a glass. The core is frozen but for the hole."], "members": [{"member": "N in place of O (built at O126), 2.1 Å into the monoclinic HfO₂(010) from the electrode's outer plane at interface 1: O138, 3.1 Å from the defect's centre, with bonds to three Hf", "note": "With the defect, Hf134 lies 1.4 Å from its own site in the clean stack; 23 bonds beyond the defect's own atoms have formed or broken, so the changes include a rearrangement of the stack.", "r²SCAN": 0.98, "LAK": 0.97, "PBEsol": 0.97}, {"member": "N in place of O (built at O148), 4.3 Å into the monoclinic HfO₂(010) from the electrode's outer plane at interface 1: O138, 3.1 Å from the defect's centre, with bonds to three Hf", "note": "With the defect, 13 bonds beyond the defect's own atoms have formed or broken, so the changes include a rearrangement of the stack.", "r²SCAN": 0.62, "LAK": 0.6, "PBEsol": 0.61}], "agreement": {"margin": 0.1, "all methods": {"on_each_member's_sign": {"agree": 2, "disagree": 0}, "on_each_pair's_order": {"agree": 1, "disagree": 0}}, "LAK against r²SCAN": {"on_each_member's_sign": {"agree": 2, "disagree": 0}, "on_each_pair's_order": {"agree": 1, "disagree": 0}, "mean_difference": -0.015, "mean_absolute_difference_as_percent_of_the_mean_size": 1.9, "mean_absolute_difference_in_changes_between_members_as_percent_of_their_mean_size": 2.8}, "PBEsol against r²SCAN": {"on_each_member's_sign": {"agree": 2, "disagree": 0}, "on_each_pair's_order": {"agree": 1, "disagree": 0}, "mean_difference": -0.01, "mean_absolute_difference_as_percent_of_the_mean_size": 1.3, "mean_absolute_difference_in_changes_between_members_as_percent_of_their_mean_size": 0.0}}}]}